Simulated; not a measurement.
{"formula": "Rb4PbP2Se8", "space_group": "Ibam", "property": "refractive index and optical absorption", "method": {"name": "r²SCAN+rVV10 by independent particles, moved to HSE06's gap, without excitons, local fields, phonons or spin–orbit coupling", "program": "dft", "known_error": "In our tests on 54 crystals with direct gaps over 1.2 eV, it missed the refractive index measured below the gap by 3% on average, while Abbe numbers were about a quarter too high, and absorption near the edge was often only half the measured."}, "notes": ["Local fields, which are strong in a molecule or a molecular ion, would lower the index most along its bonds, and can halve the birefringence. If p, d or f levels of Pb form a band edge, spin–orbit coupling mixes them, which can brighten a weak or forbidden transition, though not one that parity forbids, and can shrink the spread between polarisations.", "The onsets share the error of HSE06's gap. In our tests on 56 compounds of Tl, Pb or Bi, HSE06 without spin–orbit coupling missed the measured gap by 0.5 eV on average, and was usually too wide.", "Coordinates of k are in the reciprocal axes of the conventional cell.", "The remaining notes are on the crystal's structure and ground state.", "The gap in r²SCAN+rVV10 is typically 20 to 30% too narrow, by our tests.", "With spin–orbit coupling a gap in r²SCAN+rVV10 is usually too narrow, so it needn't be nearer the real one than the gap without."], "caution": "Some of these results are doubtful; see the notes after them.", "values": {"refractive_index_at_long_wavelengths": 2.33, "electronic_permittivity": 5.42, "refractive_index_at_589_nm": 2.5, "refractive_index_at_589_nm_by_polarisation": {"along a": 2.43, "along b": 2.6, "along c": 2.49}, "birefringence_at_long_wavelengths": 0.103, "birefringence_at_589_nm": 0.171, "abbe_number": null, "onset_of_direct_absorption_at_1_per_μm_eV": 2.81, "onset_above_band_gap_eV": 0.16, "onset_of_direct_absorption_at_10_per_μm_eV": 3.25, "direct_absorption_at_589_nm_per_μm": 0, "efficiency_of_an_ideal_solar_cell_0.5_μm_thick_by_direct_absorption_percent": 6.8}, "structure": {"cell": {"a": 9.321, "b": 18.923, "c": 10.439}, "sites": [["Rb", "8g", 0, 0.2364, 0.25], ["Rb", "8j", 0.1151, 0.4138, 0], ["Pb", "4a", 0, 0, 0.25], ["P", "8j", 0.2017, 0.1273, 0], ["Se", "8j", 0.0316, 0.8957, 0], ["Se", "8j", 0.245, 0.7403, 0], ["Se", "16k", 0.2078, 0.4236, 0.3275]], "relaxed_in": "r²SCAN+rVV10", "starting_structure": "a calculated one from the Materials Project"}, "ground_state": {"method": "r²SCAN+rVV10", "program": "dft", "energy_above_hull_meV_per_atom": 0, "magnetic_order": "none"}, "notes_on_the_results": {"notes": ["Every transition is moved up by 0.51 eV, which makes the least direct gap 2.70 eV, as in HSE06. The band gap in HSE06 is 2.65 eV, and without phonons nothing is absorbed between the two.", "The transition across r²SCAN+rVV10's least direct gap, at the zone-boundary point k = (0.5, 0.5, 0), is forbidden or nearly so: its Kane energy 2|p|²/m is under 0.01 eV. The first transition at that point whose mean Kane energy is 1 eV or more lies 0.85 eV higher.", "Some polarisation reaches 1 per μm at 2.79 eV, and at 2.96 eV all of them do, a spread of 0.16 eV. By axis, it is first reached at 2.96 eV along a, 2.80 eV along b and 2.79 eV along c.", "Up to 10 eV, the mean ε₂, smoothed by 0.1 eV, has peaks of 7.4 at 4.7 eV, 6.4 at 6.0 eV and 6.2 at 7.3 eV.", "The mean index rises by 0.1765 from 656 to 486 nm, for an Abbe number of 8.5, which doesn't count, since the crystal absorbs at or near those wavelengths.", "Sunlight (AM1.5G) offers 4.5 mA/cm² above the band gap of 2.65 eV, of which a film 500 nm thick on a mirror, with no reflection at its front, absorbs 3.1 by direct transitions. With only the radiative loss of a perfect absorber with that gap, a film's efficiency would be 6.8%.", "Spin–orbit coupling, which is left out, narrows the least direct gap by 0.34 eV, and may move the onsets by as much. A solar cell's efficiency could be far from this one.", "The remaining notes are on the crystal's structure and ground state.", "The ground state's band edges weren't searched for again with spin–orbit coupling, so its gap with that may be too wide."]}, "run_times": {"this_property": ["HSE06 single point with band energies (30 atoms, 9 k-points, bands at 7 k-points): 66 s on 32 vCPUs (AMD EPYC).", "r²SCAN+rVV10 single point with independent-particle optics (30 atoms, 3×3×3 k-mesh, 348 bands, k·p interpolation between the k-points): 63 s on 16 vCPUs (AMD EPYC).", "r²SCAN+rVV10 single point with independent-particle optics (30 atoms, 3×3×3 k-mesh, 1 k-point for the optics, 57 empty bands): 44 s on 16 vCPUs (AMD EPYC).", "Together these used 64 vCPU-minutes."]}}